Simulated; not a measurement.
{"formula": "Cu2CdGeSe4", "space_group": "I-42m", "property": "Seebeck coefficient against doping and temperature", "of": {"carriers": "holes"}, "method": {"name": "Boltzmann equation at a constant relaxation time, on r²SCAN's bands with spin–orbit coupling", "program": "The DFT code and BoltzTraP2 26.3.1", "known_error": "In our tests on six undoped semimetals at 300 K, it had the wrong sign in four, and missed the measured coefficients by 9 to 177 μV/K. In our tests on 18 doped crystals with gaps under 1 eV in r²SCAN, it missed 76 measured coefficients by 24 μV/K in the median, and nine in ten by under 100."}, "notes": ["BoltzTraP2 interpolated the bands from 138 k-points that symmetry leaves distinct, and misses further points near the edges by about 2 meV.", "The undoped values hang on the gap, and the coefficient above all on the assumption that electrons and holes have the same relaxation time.", "Each mass is that of one parabolic band with as many holes and the same conductivity or Seebeck coefficient. Those are of the holes alone, and count the undoped crystal's own among them.", "The values without an axis are for grains of all orientations side by side.", "While one sign of carrier conducts, the coefficient depends on how the relaxation time changes with energy, and not on its length. The second set of values has scattering in proportion to the density of states, which in doped crystals missed measurements by more, nearly always falling short, and sometimes had the wrong sign.", "Doping only moves the Fermi level in the static crystal's bands, which is crude at 10²¹ per cm³. Phonon drag and polarons are left out, and whether the crystal can be so doped or so heated isn't calculated.", "The remaining notes are on the crystal's structure and ground state.", "r²SCAN puts Cu's and Ag's filled d levels too high, so such a compound's gap is typically 0.6 to 1.1 eV too narrow, and can close."], "caution": "Some of these results are doubtful; see the notes after them.", "values": {"net_doping_per_cm3": [1e+18, 1e+19, 1e+20, 1e+21], "seebeck_coefficient_microvolt_per_K": {"300 K": [104, 320, 166, 64], "600 K": [-76, 150, 263, 117], "900 K": [-69, -1, 277, 158]}, "seebeck_coefficient_with_scattering_by_density_of_states_microvolt_per_K": {"300 K": [-225, -200, 76, 32], "600 K": [-74, -133, -155, 49], "900 K": [-49, -67, -152, 2]}, "seebeck_coefficient_by_axis_microvolt_per_K": {"a": {"300 K": [119, 322, 167, 66], "600 K": [-69, 165, 267, 122], "900 K": [-64, 11, 287, 164]}, "c": {"300 K": [79, 317, 164, 60], "600 K": [-87, 121, 255, 107], "900 K": [-78, -22, 256, 144]}}, "conductivity_over_relaxation_time_1e18_per_ohm_m_s": {"300 K": [0.075, 0.35, 3.3, 31], "600 K": [0.74, 0.62, 3.2, 30], "900 K": [1.9, 1.7, 3.3, 27]}, "conductivity_over_relaxation_time_by_axis_1e18_per_ohm_m_s": {"a": {"300 K": [0.072, 0.34, 3.3, 32], "600 K": [0.7, 0.6, 3.2, 31], "900 K": [1.8, 1.6, 3.3, 29]}, "c": {"300 K": [0.082, 0.36, 3.4, 30], "600 K": [0.84, 0.66, 3.2, 28], "900 K": [2.1, 1.8, 3.2, 25]}}, "undoped_seebeck_coefficient_microvolt_per_K": {"300 K": -154, "600 K": -93, "900 K": -75}, "undoped_seebeck_coefficient_with_scattering_by_density_of_states_microvolt_per_K": {"300 K": -129, "600 K": -65, "900 K": -47}, "undoped_seebeck_coefficient_by_axis_microvolt_per_K": {"a": {"300 K": -150, "600 K": -88, "900 K": -70}, "c": {"300 K": -160, "600 K": -101, "900 K": -83}}, "undoped_conductivity_over_relaxation_time_1e18_per_ohm_m_s": {"300 K": 0.13, "600 K": 0.82, "900 K": 2.0}, "undoped_conductivity_over_relaxation_time_by_axis_1e18_per_ohm_m_s": {"a": {"300 K": 0.12, "600 K": 0.76, "900 K": 1.9}, "c": {"300 K": 0.15, "600 K": 0.93, "900 K": 2.2}}, "undoped_carriers_of_each_sign_per_cm3": {"300 K": 2.4e+17, "600 K": 2.5e+18, "900 K": 9e+18}, "fermi_level_below_the_valence_band_top_eV": {"300 K": [-0.08, -0.02, 0.06, 0.21], "600 K": [-0.18, -0.12, 0.01, 0.2], "900 K": [-0.25, -0.21, -0.06, 0.16]}, "conductivity_mass_in_electron_masses": {"300 K": [0.82, 0.82, 0.85, 0.9], "600 K": [0.87, 0.87, 0.88, 0.94], "900 K": [0.94, 0.95, 0.95, 1.0]}, "seebeck_mass_in_electron_masses": {"300 K": [1.3, 1.3, 1.5, 2.2], "600 K": [1.8, 1.8, 1.9, 2.2], "900 K": [2.0, 2.0, 2.0, 2.2]}, "highest_power_factor_over_relaxation_time_1e10_W_per_m_K2_s": {"300 K": 13, "600 K": 41, "900 K": 68}, "doping_at_that_power_factor_per_cm3": {"300 K": 6e+20, "600 K": 1e+21, "900 K": 1e+21}, "seebeck_coefficient_at_that_power_factor_microvolt_per_K": {"300 K": 83, "600 K": 120, "900 K": 158}, "with_a_coefficient_of_at_least_100_microvolt_per_K": {"highest_power_factor_over_relaxation_time_1e10_W_per_m_K2_s": {"300 K": 13}, "doping_at_that_power_factor_per_cm3": {"300 K": 4e+20}, "seebeck_coefficient_at_that_power_factor_microvolt_per_K": {"300 K": 101}}, "gap_of_these_bands_eV": 0.11}, "structure": {"cell": {"a": 5.774, "c": 11.083}, "sites": [["Cu", "4d", 0, 0.5, 0.25], ["Cd", "2a", 0, 0, 0], ["Ge", "2b", 0, 0, 0.5], ["Se", "8i", 0.2306, 0.2306, 0.3647]], "relaxed_in": "r²SCAN", "starting_structure": "a calculated one from the Materials Project"}, "ground_state": {"method": "r²SCAN", "program": "dft", "energy_above_hull_meV_per_atom": 3, "magnetic_order": "none"}, "notes_on_the_results": {"notes": ["The undoped crystal's own electrons and holes change the coefficient by 10 μV/K or more up to 10¹⁹ per cm³ at 300 K, up to 10¹⁹ at 600 K and up to 10²⁰ at 900 K, and the second set's often at heavier doping and lower temperature too. Those values, of which some even have their sign reversed, hang on the gap, and on giving electrons and holes the same relaxation time. r²SCAN usually makes a gap too narrow. HSE06 gives these bands a gap of 0.82 eV.", "The bands have a gap of 0.11 eV, against a gap of 0.16 eV without spin–orbit coupling. A narrow gap or an overlap can change much with the method, and these results with it.", "Within 0.3 eV of their top, the valence bands have maxima at Γ (one valley, shared by 2 bands) and at Γ (one valley, 0.14 eV lower).", "The highest power factor is sought among the dopings of 10¹⁷ to 10²¹ per cm³ that give the coefficient the carriers' own sign, and leave the Fermi level within 0.5 eV of the gap. At 900 K it is still rising at one of those limits. At 300 K its coefficient is under 100 μV/K in size, so the carriers' own conduction of heat would leave a poor thermoelectric.", "The remaining notes are on the crystal's structure and ground state.", "Learned potentials relaxed some other structures of this formula and put them higher, and DFT didn't calculate them, so one may still be lower."]}, "run_times": {"this_property": ["r²SCAN+SOC single point with band energies, 4 runs (8 atoms, 5×5×5 k-mesh): from 31 s (bands at 27 k-points) to 1.8 min (bands at 57 k-points) on 16 vCPUs (AMD EPYC), summing to 3.5 min.", "BoltzTraP2, band interpolation and Boltzmann transport (8 atoms, 10 bands, 138 irreducible k-points): 8 s on 4 vCPUs (AMD EPYC).", "BoltzTraP2, band interpolation and search for valleys (8 atoms, 10 bands, 138 irreducible k-points): 8 s on 4 vCPUs (AMD EPYC).", "Together these used 57 vCPU-minutes."]}}